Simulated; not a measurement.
{"defect": "interstitial O", "place": "0.9 Å into the Si from interface 2, Si(001) under Si₄O₅N₂", "stack": "Si₄O₅N₂ on Si(001)", "series": ["interstitial O in a stack of Si₄O₅N₂ on Si(001), by its depth at interface 2, Si(001) under Si₄O₅N₂"], "model": "The clean cell has 236 atoms and is 11.5 × 11.5 Å in the plane. It repeats 18 Å of Si and 11 Å of amorphous Si₄O₅N₂, with no vacuum. In the plane the Si has r²SCAN's lattice constant (a = 5.444 Å). The film is one small, fully bonded network of about 2.4 g/cm³, which stands in for the glass. The channel's atoms with one, two and three bonds to O or N number 4, 4 and 1 at interface 1, and 4, 5 and 3 at interface 2. The cell is one of 48 networks that were annealed by switching bonds under a model of springs, with six H atoms on chosen sorts of site. The learned potential PET-MAD relaxed the lowest, and r²SCAN chose among eight for a low energy, a clean gap, a small field in the channel and a usual density. The cell was aged until 47 anneals and pushes with PET-MAD proposed nothing that r²SCAN put 0.01 eV lower. r²SCAN then relaxed its atoms and its period. A real interface has many local structures, and this is only one.", "method": "Plane-wave PAW DFT in our DFT code, with waves that fade out about a cutoff of 510 eV and end at 561, the one k-point (¼, ¼, ¼) and 0.01 eV of Gaussian smearing. The meta-GGA r²SCAN and the screened hybrid HSE06 each relaxed all the atoms, at a fixed lattice. The learned potential PET-MAD, which knows no charge, relaxed 78 starts near this site and proposed 10 forms. Rough neutral single points, and then the relaxed states' orbitals, suggested which charges could be stable with the Fermi level between about -1.6 and 2.7 eV on HSE06's scale below. No charge past ±4 was tried, nor past ±2 in a cell that differs from the clean one only by an O atom or an added H. r²SCAN relaxed the likeliest forms, and some that were built by rule, with the charge +1, 0, −1 or −2. In each charge that it held, it also relaxed any new form among the lowest two that another learned potential found from those forms and 32 or more distortions. That search had two rounds, whose starts and forms are counted together, repeats included. The second had more and other distortions, and handed up to twice as many forms to r²SCAN. HSE06 relaxed the lowest of them and further starts, with the charge +1 or 0. Each charge's lowest state was then solved again, in every functional, with a free spin and a search for lower electronic states. A charge counts only if it stays at the defect. Its periodic images are removed by this study's own solution of Komsa and Pasquarello's model, with a Gaussian charge and a fitted dipole between layers of calculated permittivity, lined up at the far atoms. As a check, HSE06 relaxed each state again in a cell of twice the area, without that search. A layer's band edges are calculated apart, in the same functional on a k-mesh, and lined up by the potential at its inner atoms. They are the bulk material's, and lack a thin layer's confinement, though a monolayer's are those of the lone sheet. A crystal's have r²SCAN's shift from spin–orbit coupling, which nothing else has, and a glass's lie in the tails of its bands. No energy has vibrations or temperature.", "known_errors": "Against 10 measured levels of dangling bonds at Si and SiC under SiO₂, HSE06 was 0.58 eV off on average (28% of the gap). That failed our check, as it did no better between like cases than predicting no change. On Si its +1/0 levels were on average 0.31 eV too low (28%), and its 0/−1 levels 0.13 eV too high (12%). On SiC those of a C adatom over a second-layer C, which may not be the measured centre, were 2.01 eV too high (62%). Against 46 measured levels of main-group defects in bulk crystals, placed in the middle of such stacks' channels, HSE06 gave a value for 43, and was 0.13 eV off on average (7% of the gap). That missed our marks, but beat predicting no change between like cases. Against 24 measured levels of transition metals placed likewise, HSE06 was 0.18 eV off on average (13% of the gap). That passed our check. Against 9 measured levels in insulators, which are less surely assigned, HSE06 gave a value for 7, and was 0.54 eV off on average (8% of the insulator's calculated gap), mostly too low. That missed our marks, but beat predicting no change between like cases. Against 36 measured valence offsets at insulators, HSE06 was 0.73 eV off on average (36% of their size), mostly too low. That missed our marks, but beat predicting no change between like cases. HSE06's isotropic hyperfine couplings were a median of 22% from 9 measured ones. That missed our marks, but beat predicting no change between like cases. A 4×4 k-mesh moved r²SCAN's formation energies of seven defects by up to 0.03 eV (about 1%) in a stack on Si that is 12 Å wide, and a Si vacancy's by 0.18 eV (about 5%) in one of 11 Å. The search for forms had one round unless the method says two, and it can miss a lower one, above all in a glass. After one round, a harder search put some charge over 0.1 eV lower in r²SCAN in 18 of 70 random defects, by 0.55 eV on average (19% of those formation energies) and up to 1.3. After two, a third round did so in 8 of 50 others, by 0.47 eV on average (23% of those formation energies) and up to 1.0. A state with fewer than two unpaired electrons had our DFT code's light search for lower electronic states, and its standard one lowered none of 180 such states. In 139 defects, VASP's r²SCAN levels on the same structures differed by 0.02 eV on average (0.8% of the first layer's HSE06 gap).", "notes": ["None of the other charges that were tried gave HSE06 a deep level in that range. This cell can't show a shallow level."], "conventions": "Edges, levels and orbitals count from each functional's own valence edge of Si, where that layer comes nearest to the defect. A formation energy has the Fermi level there, and exchanges atoms with O₂ molecules. Atoms keep their numbers in the clean stack. The near atoms' places count from the defect's centre, with z across the layers. Each is at its periodic image nearest that, so a bond may cross the cell's edge. An IAO charge is an atom's charge in our DFT code's intrinsic atomic orbitals.", "band_edges_eV": {"HSE06": {"Si": {"valence": 0.0, "conduction": 1.13}, "amorphous Si₄O₅N₂": {"valence": -2.21, "conduction": 3.79}}, "HISS": {"Si": {"valence": 0.0, "conduction": 1.41}, "amorphous Si₄O₅N₂": {"valence": -2.55, "conduction": 4.32}}, "TASK": {"Si": {"valence": 0.0, "conduction": 1.0}, "amorphous Si₄O₅N₂": {"valence": -2.14, "conduction": 4.49}}, "r²SCAN": {"Si": {"valence": 0.0, "conduction": 0.76}, "amorphous Si₄O₅N₂": {"valence": -1.81, "conduction": 3.23}}, "G₀W₀ from HSE06, in the bulk crystal, on HSE06's scale, with no like correction to the defect's levels": {"known_error": "G₀W₀'s edges aren't shown to be better than the hybrids'. It has no vertex terms or vibrations, its gap of Si is 1.41 eV, or 26% over the 1.12 measured at room temperature, and a start from r²SCAN made seven crystals' gaps 6 to 15% narrower.", "Si": {"valence": -0.55, "conduction": 0.86}}}, "lowest held charges as the Fermi level rises through the gap of Si": {"HSE06": ["0"], "HISS": ["0"], "TASK": ["0"], "r²SCAN": ["0"]}, "charge_states": [{"charge": "0", "formation_energy_eV": {"HSE06": -4.29, "HISS": -4.62, "r²SCAN": -4.47}, "in_HSE06": {"net_spin_moment_mu_B": 0, "atoms": [{"atom": "O237", "bonds_angstrom": {"Si9": 1.614, "Si16": 1.643}, "bond_angles_degrees": [147.1], "iao_charge": -0.9}, {"atom": "Si9", "bonds_angstrom": {"O226": 1.613, "O237": 1.614, "O219": 1.641, "Si18": 2.405}, "bond_angles_degrees": [101.8, 104.5, 109.3, 112.0, 112.9, 116.4], "iao_charge": 1.48, "iao_charge_in_the_clean_stack": 1.1}, {"atom": "Si16", "bonds_angstrom": {"O237": 1.643, "Si8": 2.309, "Si19": 2.352, "Si24": 2.362}, "bond_angles_degrees": [99.1, 107.3, 109.8, 110.0, 111.2, 119.2], "iao_charge": 0.55, "iao_charge_in_the_clean_stack": -0.11}], "new_bonds_angstrom": {"Si9–O237": 1.61, "Si16–O237": 1.64}, "broken_bonds_angstrom": {"Si9–Si16": 3.12}, "largest_move_of_a_host_atom_angstrom": {"within 5 Å": 0.47, "beyond": 0.33}, "included_correction_for_periodic_images_eV": 0.0, "near_atoms_angstrom": {"O237": [0.0, 0.0, 0.0], "Si9": [0.72, 1.32, -0.57], "Si16": [-0.22, -1.01, 1.28], "O226": [0.25, 1.58, -2.09], "O219": [2.35, 1.14, -0.68], "Si8": [-0.25, -3.02, 0.16], "O234": [-1.69, -1.45, -2.16], "Si18": [-0.07, 3.01, 0.94], "Si19": [1.65, -0.91, 2.7], "O233": [1.19, -3.06, -0.69], "Si24": [-2.14, -0.75, 2.63], "Si162": [-1.52, -3.04, -1.78], "Si174": [-0.24, 1.29, -3.61], "Si4": [3.73, 1.04, 0.24], "O214": [1.73, -1.89, -3.0], "Si10": [3.63, -0.9, 1.49], "N127": [-1.86, 0.74, -3.67]}}, "change of HSE06's formation energy in a cell of twice the area, eV": -0.02, "higher_forms_without_the_electronic_search": {"r²SCAN": [{"eV_higher": 0.65, "net_spin_moment_mu_B": 0, "new_bonds_angstrom": {"Si8–O234": 1.65, "Si9–O237": 1.62, "Si16–O237": 1.66, "Si158–Si162": 2.32}, "broken_bonds_angstrom": {"Si8–Si162": 2.89, "Si9–Si16": 3.1, "Si158–O234": 3.55}}, {"eV_higher": 1.26, "net_spin_moment_mu_B": 0, "new_bonds_angstrom": {"Si9–Si174": 2.44, "Si9–O237": 1.62, "Si16–O237": 1.65, "Si18–O226": 1.65}, "broken_bonds_angstrom": {"Si9–Si16": 3.21, "Si9–Si18": 3.19, "Si174–O226": 3.27}}]}}], "charges_tried_and_not_held": {"HSE06": {"+1": "a hole lay in the stack's own filled states, wholly or in part"}, "r²SCAN": {"+1": "a hole lay in the stack's own filled states, wholly or in part", "−1": "an electron lay in the stack's own empty states, wholly or in part", "−2": "an electron lay in the stack's own empty states, wholly or in part"}}, "agreement_of_the_functionals": {"formation_energies_of_one_sign": "1 of 1"}, "run_times": ["r²SCAN relaxation in our DFT code, 10 runs (236 to 237 atoms): 57 to 133 s each on 16 vCPUs (AMD EPYC).", "search of the defect's forms with the learned potential PET-MAD, 2 runs (237 atoms): 519 to 560 s each on 16 vCPUs (AMD EPYC).", "r²SCAN single point with a search for lower states in our DFT code, 2 runs (236 to 237 atoms): 93 to 138 s each on 16 vCPUs (AMD EPYC, Intel Xeon).", "r²SCAN rough single points on the proposed forms in our DFT code, 3 runs (237 atoms): 14 to 83 s each on 16 vCPUs (AMD EPYC).", "relaxations with a learned potential, and not DFT, 2 runs (237 atoms): 4 to 6 s each on one shared H100.", "HSE06 relaxation in our DFT code (236 atoms): 245 s on 16 vCPUs (AMD EPYC).", "HSE06 single point with a search for lower states in our DFT code, 2 runs (236 to 237 atoms): 27 to 29 s each on one H200.", "HSE06 relaxation in our DFT code, 2 runs (237 to 473 atoms): 17 to 32 s each on one H100.", "HSE06 relaxation in our DFT code, 2 runs (237 to 472 atoms): 21 to 36 s each on one H200.", "HISS single point with a search for lower states in our DFT code (237 atoms): 47 s on one H100.", "HISS single point with a search for lower states in our DFT code (236 atoms): 48 s on one H200.", "TASK single point with a search for lower states in our DFT code, 2 runs (236 to 237 atoms): 90 to 130 s each on 16 vCPUs (AMD EPYC)."]}